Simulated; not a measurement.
{"series": "Zr on Zn's site in different crystals", "what_changes": "the host, in order of its band gap", "about": "These values are gathered from the members' own records, and the series may have further members that aren't given here. A pair of members is compared in the methods that have both. The methods disagree on it if two put it in opposite orders, each by more than any stated margin, and it's otherwise too close to tell if one is within that margin. Signs are counted likewise. A percentage is null where the mean size is within the margin. Agreement between methods doesn't show that they're right.", "quantities": [{"quantity": "the donor level, at which it stops being positive, in eV below the conduction-band bottom", "methods_and_checks": ["Each member is one guest atom in a supercell at one k-point, corrected for the cell's size, and usually by a larger cell in r²SCAN, which in narrow gaps has four. With VASP its structures were searched for in PBEsol and relaxed in r²SCAN, with rVV10 where that is named. The hybrids HSE06 and DD-RSH-CAM, in our DFT code, start mainly from those and from each other's, and r²SCAN's levels are set against HSE06's band edges, so the three aren't independent. Spin–orbit coupling is left out. Where an element has several sites, members may be on different ones. A value that isn't settled is left out, and the members' own records have further doubts. On 104 measured levels r²SCAN was 14% of the gap off on average, which passed our mark. It missed on 3d metals on a site and in Ge. On 105 measured levels HSE06 was 13% of the gap off on average, which passed our mark. It missed on 3d metals on a site, on interstitials and in Ge. On 98 measured levels DD-RSH-CAM was 16% of the gap off on average, which passed our mark. It missed on 3d metals on a site, on interstitials, in Ge, on single acceptors, on interstitial hydrogen and on 3d metals. The tests of the method as it's run here weren't blind: the calculation, and our rules for which values count, were refined after results on those cases had been seen, though nothing was fitted to them. In earlier blind tests against measurement, all three passed our mark on hydrogen and missed it on single donors, and r²SCAN passed it on 3d metals and missed it on single acceptors. A level in the gap is never negative, so the tally of signs says nothing here."], "members": [{"member": "ZnO (P6_3mc)", "note": "A hydrogen-like model gives it in each method.", "r²SCAN": 0.03, "HSE06": 0.03, "DD-RSH-CAM": 0.03}, {"member": "ZnInGaO4 (R3m)", "note": "A hydrogen-like model gives it in each method.", "r²SCAN": 0.03, "HSE06": 0.03, "DD-RSH-CAM": 0.03}, {"member": "ZnTe (F-43m)", "r²SCAN+rVV10": 1.0, "HSE06": 0.96, "DD-RSH-CAM": 1.35}, {"member": "ZnSe (F-43m)", "r²SCAN": 0.26, "HSE06": 0.2, "DD-RSH-CAM": 0.54}, {"member": "MgZn7Se8 (F-43m)", "r²SCAN": 0.29, "HSE06": 0.23, "DD-RSH-CAM": 0.6}, {"member": "Zn2SnO4 (P4_122)", "note": "A hydrogen-like model gives it in each method.", "r²SCAN": 0.03, "HSE06": 0.03, "DD-RSH-CAM": 0.03}, {"member": "MgZn3Se4 (P-43m)", "r²SCAN": 0.23, "HSE06": 0.19, "DD-RSH-CAM": 0.58}, {"member": "Zn4SeS3 (P-43m)", "r²SCAN": 0.52, "HSE06": 0.45, "DD-RSH-CAM": 0.72}, {"member": "MgZnSe2 (P-4m2)", "r²SCAN+rVV10": 0.35, "HSE06": 0.31, "DD-RSH-CAM": 0.74}, {"member": "MgZnO2 (Pmc2_1)", "note": "None is counted, though there may be one, in r²SCAN. It isn't settled in HSE06 and DD-RSH-CAM."}, {"member": "ZnS (F-43m)", "r²SCAN": 0.73, "HSE06": 0.67, "DD-RSH-CAM": 0.94}], "agreement": {"margin": 0.05, "all methods": {"on_each_member's_sign": {"agree": 7, "disagree": 0, "too_close_to_tell": 3}, "on_each_pair's_order": {"agree": 38, "disagree": 0, "too_close_to_tell": 7}}, "DD-RSH-CAM against HSE06": {"on_each_member's_sign": {"agree": 7, "disagree": 0, "too_close_to_tell": 3}, "on_each_pair's_order": {"agree": 38, "disagree": 0, "too_close_to_tell": 7}, "mean_difference": 0.246, "mean_absolute_difference_as_percent_of_the_mean_size": 79.4, "mean_absolute_difference_in_changes_between_members_as_percent_of_their_mean_size": 58.1}, "r²SCAN against HSE06": {"on_each_member's_sign": {"agree": 5, "disagree": 0, "too_close_to_tell": 3}, "on_each_pair's_order": {"agree": 22, "disagree": 0, "too_close_to_tell": 6}, "mean_difference": 0.0362, "mean_absolute_difference_as_percent_of_the_mean_size": 15.8, "mean_absolute_difference_in_changes_between_members_as_percent_of_their_mean_size": 13.8}, "r²SCAN+rVV10 against HSE06": {"on_each_member's_sign": {"agree": 2, "disagree": 0}, "on_each_pair's_order": {"agree": 1, "disagree": 0}, "mean_difference": 0.04, "mean_absolute_difference_as_percent_of_the_mean_size": 6.3, "mean_absolute_difference_in_changes_between_members_as_percent_of_their_mean_size": 0.0}}}, {"quantity": "the acceptor level, at which it turns negative, in eV above the valence-band top", "methods_and_checks": ["Each member is one guest atom in a supercell at one k-point, corrected for the cell's size, and usually by a larger cell in r²SCAN, which in narrow gaps has four. With VASP its structures were searched for in PBEsol and relaxed in r²SCAN, with rVV10 where that is named. The hybrids HSE06 and DD-RSH-CAM, in our DFT code, start mainly from those and from each other's, and r²SCAN's levels are set against HSE06's band edges, so the three aren't independent. Spin–orbit coupling is left out. Where an element has several sites, members may be on different ones. A value that isn't settled is left out, and the members' own records have further doubts. On 104 measured levels r²SCAN was 14% of the gap off on average, which passed our mark. It missed on 3d metals on a site and in Ge. On 105 measured levels HSE06 was 13% of the gap off on average, which passed our mark. It missed on 3d metals on a site, on interstitials and in Ge. On 98 measured levels DD-RSH-CAM was 16% of the gap off on average, which passed our mark. It missed on 3d metals on a site, on interstitials, in Ge, on single acceptors, on interstitial hydrogen and on 3d metals. The tests of the method as it's run here weren't blind: the calculation, and our rules for which values count, were refined after results on those cases had been seen, though nothing was fitted to them. In earlier blind tests against measurement, all three passed our mark on hydrogen and missed it on single donors, and r²SCAN passed it on 3d metals and missed it on single acceptors. A level in the gap is never negative, so the tally of signs says nothing here."], "members": [{"member": "ZnO (P6_3mc)", "note": "None is counted, though there may be one, in each method."}, {"member": "ZnInGaO4 (R3m)", "note": "None is counted, though there may be one, in each method."}, {"member": "ZnTe (F-43m)", "r²SCAN+rVV10": 1.99, "HSE06": 2.04, "DD-RSH-CAM": 2.24}, {"member": "ZnSe (F-43m)", "note": "None is counted, though there may be one, in each method."}, {"member": "MgZn7Se8 (F-43m)", "note": "None is counted, though there may be one, in each method."}, {"member": "Zn2SnO4 (P4_122)", "note": "None is counted, though there may be one, in each method."}, {"member": "MgZn3Se4 (P-43m)", "note": "None was found in each method."}, {"member": "Zn4SeS3 (P-43m)", "note": "None was found in r²SCAN and HSE06.", "DD-RSH-CAM": 3.67}, {"member": "MgZnSe2 (P-4m2)", "note": "None was found in each method."}, {"member": "MgZnO2 (Pmc2_1)", "note": "None is counted, though there may be one, in r²SCAN. It isn't settled in HSE06 and DD-RSH-CAM."}, {"member": "ZnS (F-43m)", "note": "None was found in each method."}]}, {"quantity": "formation energy from the elements at 0 K, with the Fermi level in mid-gap, in eV", "methods_and_checks": ["The guest comes from its element at 0 K, and any atom that it replaces returns to its own, so no compound limits their chemical potentials. The Fermi level is in the middle of HSE06's gap, and each method has its own lowest charge there. The elements have r²SCAN's structures and magnetic orders in each method, but for weak moments and moves worth under 0.05 eV, and any change that r²SCAN found in a larger supercell is added in each. Unless it's noted otherwise, the r²SCAN and rev-vdW-DF2 values are VASP's, shifted by our DFT code's difference from it on single points in r²SCAN. The HSE06 value comes from the same code and supercells as its levels, with no dispersion forces. The rev-vdW-DF2 value comes from single points in VASP on r²SCAN's structures and spins, at each charge within 0.5 eV of the lowest in r²SCAN. HSE06's and rev-vdW-DF2's formation energies haven't been checked against measurements."], "members": [{"member": "ZnO (P6_3mc)", "note": "HSE06's value rests on elemental Zr, and a hybrid is poorly suited to a metal with partly filled d bands.", "r²SCAN": -5.45, "HSE06": -5.4, "rev-vdW-DF2": -5.23}, {"member": "ZnInGaO4 (R3m)", "note": "HSE06's value rests on elemental Zr, and a hybrid is poorly suited to a metal with partly filled d bands.", "r²SCAN": -6.55, "HSE06": -6.54, "rev-vdW-DF2": -6.26}, {"member": "ZnTe (F-43m)", "note": "HSE06's value rests on elemental Zr, and a hybrid is poorly suited to a metal with partly filled d bands.", "r²SCAN+rVV10": 0.98, "HSE06": 1.15, "rev-vdW-DF2": 1.31}, {"member": "ZnSe (F-43m)", "note": "HSE06's value rests on elemental Zr, and a hybrid is poorly suited to a metal with partly filled d bands.", "r²SCAN": -0.02, "HSE06": 0.14, "rev-vdW-DF2": 0.16}, {"member": "MgZn7Se8 (F-43m)", "note": "HSE06's value rests on elemental Zr, and a hybrid is poorly suited to a metal with partly filled d bands.", "r²SCAN": -0.16, "HSE06": 0.06, "rev-vdW-DF2": 0.1}, {"member": "Zn2SnO4 (P4_122)", "note": "HSE06's value rests on elemental Zr, and a hybrid is poorly suited to a metal with partly filled d bands.", "r²SCAN": -6.21, "HSE06": -6.22, "rev-vdW-DF2": -5.96}, {"member": "MgZn3Se4 (P-43m)", "note": "HSE06's value rests on elemental Zr, and a hybrid is poorly suited to a metal with partly filled d bands.", "r²SCAN": -0.21, "HSE06": -0.05, "rev-vdW-DF2": -0.02}, {"member": "Zn4SeS3 (P-43m)", "note": "HSE06's value rests on elemental Zr, and a hybrid is poorly suited to a metal with partly filled d bands.", "r²SCAN": -0.07, "HSE06": 0.08, "rev-vdW-DF2": 0.12}, {"member": "MgZnSe2 (P-4m2)", "note": "HSE06's value rests on elemental Zr, and a hybrid is poorly suited to a metal with partly filled d bands.", "r²SCAN+rVV10": -0.21, "HSE06": -0.04, "rev-vdW-DF2": -0.02}, {"member": "MgZnO2 (Pmc2_1)", "note": "HSE06's value rests on elemental Zr, and a hybrid is poorly suited to a metal with partly filled d bands.", "r²SCAN": -4.94, "HSE06": -4.88, "rev-vdW-DF2": -4.72}, {"member": "ZnS (F-43m)", "note": "HSE06's value rests on elemental Zr, and a hybrid is poorly suited to a metal with partly filled d bands.", "r²SCAN": 0.01, "HSE06": 0.16, "rev-vdW-DF2": 0.21}], "agreement": {"margin": 0.1, "all methods": {"on_each_member's_sign": {"agree": 5, "disagree": 0, "too_close_to_tell": 6}, "on_each_pair's_order": {"agree": 46, "disagree": 0, "too_close_to_tell": 9}}, "rev-vdW-DF2 against HSE06": {"on_each_member's_sign": {"agree": 7, "disagree": 0, "too_close_to_tell": 4}, "on_each_pair's_order": {"agree": 47, "disagree": 0, "too_close_to_tell": 8}, "mean_difference": 0.112, "mean_absolute_difference_as_percent_of_the_mean_size": 5.0, "mean_absolute_difference_in_changes_between_members_as_percent_of_their_mean_size": 3.4}, "r²SCAN against HSE06": {"on_each_member's_sign": {"agree": 4, "disagree": 0, "too_close_to_tell": 5}, "on_each_pair's_order": {"agree": 29, "disagree": 0, "too_close_to_tell": 7}, "mean_difference": -0.106, "mean_absolute_difference_as_percent_of_the_mean_size": 4.1, "mean_absolute_difference_in_changes_between_members_as_percent_of_their_mean_size": 2.7}, "r²SCAN+rVV10 against HSE06": {"on_each_member's_sign": {"agree": 1, "disagree": 0, "too_close_to_tell": 1}, "on_each_pair's_order": {"agree": 1, "disagree": 0}, "mean_difference": -0.17, "mean_absolute_difference_as_percent_of_the_mean_size": 28.6, "mean_absolute_difference_in_changes_between_members_as_percent_of_their_mean_size": 0.0}}}]}